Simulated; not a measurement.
{"material": "Fm-3m Co₂MnSi(211) on I4₁/amd Sn(110)", "family": "joints between two conductors", "design": {"substrate": "Sn", "film": "Co2MnSi", "fit": 1}, "method": "One abrupt interface between two stoichiometric slabs in vacuum, at 0 K, with the film strained to the substrate. Indices are on the axes of each space group's standard setting. Each crystal was relaxed beforehand in r²SCAN+rVV10 in VASP. The learned potential PET-MAD ranked its faces and endings, and with D3 chose the arrangement, and but for magnetic metals and some other magnets set the film's thinning and inner displacements and each slab's far face, which DFT holds as they are. r²SCAN+rVV10 in our DFT code (PAW, 480 eV, dipole correction) relaxed up to 6 Å on each side of the interface, and the same atoms of each slab alone, for up to three pairs of endings. The values are those of the pair with the highest work of separation less the cost of its two cuts, which is the potential's less what the bare slabs gain in DFT.", "check_against_measurements": {"summary": "The works were compared with published values for 30 pairs. The 6 pairs of solid elements, whose values rest on estimated surface energies, were 0.27 J/m² off (root mean square), but the 24 of a metal on a carbide, nitride or boride, mostly measured as liquid drops and then raised by 28% (the median by which the solid metals' calculated surface energies exceed their liquids' measured surface tensions), were 1.3 J/m² too high on average, and their differences hardly beat predicting none (1.15 against 1.26 J/m²). The work functions of 41 faces, nearly all of elements, were 0.31 eV off, and 0.11 eV too low on average. Works between other compounds, and the distance, are unchecked. About a fifth of the library was added after this comparison: most of its magnets, ordered alloys and semimetals, every crystal of over 24 atoms, and those with Pr, Nd or a noble gas.", "properties": {"work of separation": {"bar": "missed, with an error in a change of 1.18 J/m², against a bar of 0.45 and 1.44 for predicting no change", "least_change_taken_as_resolved": "1.45 J/m²"}, "contact potential": {"bar": "missed, with an error in a change of 0.41 eV, against a bar of 0.30 and 0.82 for predicting no change", "least_change_taken_as_resolved": "0.45 eV"}}}, "warnings": ["Nothing tests how far the two crystals would react in time, or whether this interface could be grown. Other faces, endings or oxygen contents can give very different values."], "caution": "Some of these results are doubtful; see the notes after them.", "substrate": {"formula": "Sn", "space_group": "I4_1/amd", "lattice_lengths_A": [5.836, 5.836, 3.185], "face": "(110)", "cells_in_the_ending": 1, "outer_planes_before_relaxing": "Sn, Sn at 2.1 Å", "bare_work_function_eV": 4.54}, "film": {"formula": "Co2MnSi", "space_group": "Fm-3m", "lattice_lengths_A": [5.573, 5.573, 5.573], "face": "(211)", "cells_in_the_ending": 1, "outer_planes_before_relaxing": "Co₂MnSi, Co₂MnSi at 1.1 Å, Co₂MnSi at 2.3 Å", "on_the_relaxed_bare_face": "each element's outermost atom lies at a depth of 0.0 Å for Mn, 0.0 Å for Co and 0.2 Å for Si", "note": "The lattice lengths are the unstrained crystal's, and the bare levels the strained film's.", "bare_work_function_eV": 4.34}, "fit": "2 cells of Co₂MnSi(211) on 6 of Sn(110), with [01-1] along [1-10], in 78.9 Å² and 124 atoms; the film is strained by +4.7% and −1.0% in the plane and −2.1% along its normal", "values": {"work_of_separation_J_per_m2": 2.63, "shortest_distance_across_A": 2.59, "contact_potential_eV": -0.21}, "standard_errors": {}, "definitions": {"work_of_separation_J_per_m2": "The energy to part the interface into two relaxed slabs, with the film still strained.", "shortest_distance_across_A": "The shortest distance between an atom of the substrate and one of the film.", "contact_potential_eV": "The film's work function less the substrate's, on the bare faces that join."}, "search": ["the learned potential PET-MAD, with D3's dispersion, relaxed 32 placings, and has a work of separation of 2.58 J/m² for this one", "Sn ends, before relaxing and in one cell of its face, in Sn, Sn at 2.1 Å", "Co₂MnSi ends, before relaxing and in one cell of its face, in Co₂MnSi, Co₂MnSi at 1.1 Å, Co₂MnSi at 2.3 Å", "the potential has no spin, and was given Ni in place of Co", "in the search, ferromagnetic Co₂MnSi kept its bulk's structure throughout"], "other_endings": [], "bonding": "shortest distance across 2.59 Å (Co–Sn, the film's atom first); contacts within 1.17 times their covalent radii and 0.7 Å of both atoms' shortest: Co–Sn 21.6 per nm² at 2.59–3.08 Å, Mn–Sn 11.4 per nm² at 2.74–3.25 Å, Si–Sn 7.6 per nm² at 2.79–2.86 Å", "structure": {"cell_A": [[0.0, 8.254, 0.0], [-9.556, 0.0, 0.0], [0.0, 0.0, 38.4]], "symbols": "Sn Sn Sn Sn Sn Sn Sn Sn Sn Sn Sn Sn Sn Sn Sn Sn Sn Sn Sn Sn Sn Sn Sn Sn Sn Sn Sn Sn Sn Sn Sn Sn Sn Sn Sn Sn Co Co Mn Si Co Co Mn Si Co Co Mn Si Co Co Mn Si Co Co Mn Si Co Co Mn Si Co Co Mn Si Co Co Mn Si Co Co Mn Si Co Co Mn Si Co Co Mn Si Co Co Mn Si Co Co Mn Si Co Co Mn Si Co Co Mn Si Co Co Mn Si Co Co Mn Si Co Co Mn Si Co Co Mn Si Co Co Mn Si Co Co Mn Si Co Co Mn Si", "substrate_atoms": 36, "positions_from_the_learned_potential_A": [[-6.37, 4.13, 7.64], [-7.16, 6.2, 9.62], [-7.95, 4.13, 11.76], [-5.31, 6.23, 13.8], [-6.53, 4.27, 15.78], [-7.16, 6.41, 17.91], [-4.77, 0.01, 7.64], [-5.56, 2.07, 9.62], [-6.36, 0.0, 11.76], [-3.67, 2.15, 13.8], [-4.98, 0.21, 15.75], [-5.11, 2.32, 17.98], [-3.18, 4.13, 7.64], [-3.97, 6.2, 9.62], [-4.77, 4.13, 11.76], [-2.14, 6.26, 13.82], [-3.35, 4.29, 15.93], [-4.18, 6.47, 18.04], [-1.59, 0.01, 7.64], [-2.38, 2.07, 9.62], [-3.18, 0.0, 11.76], [-0.52, 2.16, 13.84], [-1.79, 0.19, 15.92], [-2.02, 2.29, 18.2], [-9.55, 4.13, 7.64], [-0.79, 6.2, 9.62], [-1.58, 4.13, 11.76], [-8.49, 6.25, 13.81], [-0.22, 4.4, 15.86], [-1.18, 6.42, 18.22], [-7.96, 0.01, 7.64], [-8.75, 2.07, 9.62], [-9.55, 0.0, 11.76], [-6.9, 2.11, 13.81], [-8.19, 0.19, 15.8], [-8.61, 2.35, 17.96], [-2.36, 4.37, 30.76], [-7.14, 4.37, 30.76], [-9.53, 4.37, 30.76], [-4.75, 0.24, 30.76], [-5.55, 6.43, 29.65], [-0.77, 6.43, 29.65], [-3.16, 6.43, 29.65], [-7.94, 6.43, 29.65], [-8.74, 4.37, 28.53], [-3.96, 0.24, 28.53], [-6.35, 4.37, 28.53], [-1.57, 4.37, 28.53], [-2.36, 6.43, 27.42], [-7.14, 6.43, 27.42], [-9.53, 6.43, 27.42], [-4.75, 6.43, 27.42], [-5.55, 4.37, 26.31], [-0.77, 4.37, 26.31], [-3.16, 4.37, 26.31], [-7.94, 4.37, 26.31], [-8.74, 6.43, 25.19], [-3.96, 6.43, 25.19], [-6.35, 6.43, 25.19], [-1.57, 6.43, 25.19], [-2.36, 4.37, 24.08], [-7.14, 4.37, 24.08], [-9.53, 4.37, 24.08], [-4.75, 4.37, 24.08], [-5.55, 6.43, 22.96], [-0.77, 6.43, 22.96], [-3.16, 6.43, 22.96], [-7.94, 6.43, 22.96], [-8.74, 4.37, 21.85], [-3.96, 4.37, 21.85], [-6.35, 4.37, 21.85], [-1.57, 4.37, 21.85], [-2.36, 6.43, 20.73], [-7.14, 6.43, 20.73], [-9.53, 6.43, 20.73], [-4.75, 6.43, 20.73], [-5.55, 4.37, 19.62], [-0.77, 4.37, 19.62], [-3.16, 4.37, 19.62], [-7.94, 4.37, 19.62], [-2.36, 0.24, 30.76], [-7.14, 0.24, 30.76], [-9.53, 0.24, 30.76], [-4.75, 4.37, 30.76], [-5.55, 2.31, 29.65], [-0.77, 2.31, 29.65], [-3.16, 2.31, 29.65], [-7.94, 2.31, 29.65], [-8.74, 0.24, 28.53], [-3.96, 4.37, 28.53], [-6.35, 0.24, 28.53], [-1.57, 0.24, 28.53], [-2.36, 2.31, 27.42], [-7.14, 2.31, 27.42], [-9.53, 2.31, 27.42], [-4.75, 2.31, 27.42], [-5.55, 0.24, 26.31], [-0.77, 0.24, 26.31], [-3.16, 0.24, 26.31], [-7.94, 0.24, 26.31], [-8.74, 2.31, 25.19], [-3.96, 2.31, 25.19], [-6.35, 2.31, 25.19], [-1.57, 2.31, 25.19], [-2.36, 0.24, 24.08], [-7.14, 0.24, 24.08], [-9.53, 0.24, 24.08], [-4.75, 0.24, 24.08], [-5.55, 2.31, 22.96], [-0.77, 2.31, 22.96], [-3.16, 2.31, 22.96], [-7.94, 2.31, 22.96], [-8.74, 0.24, 21.85], [-3.96, 0.24, 21.85], [-6.35, 0.24, 21.85], [-1.57, 0.24, 21.85], [-2.36, 2.31, 20.73], [-7.14, 2.31, 20.73], [-9.53, 2.31, 20.73], [-4.75, 2.31, 20.73], [-5.55, 0.24, 19.62], [-0.77, 0.24, 19.62], [-3.16, 0.24, 19.62], [-7.94, 0.24, 19.62]], "relaxed_positions_A": [[-6.37, 4.13, 7.64], [-7.16, 6.2, 9.62], [-7.95, 4.13, 11.76], [-5.29, 6.26, 13.8], [-6.48, 4.25, 15.83], [-7.1, 6.47, 18.03], [-4.77, 0.01, 7.64], [-5.56, 2.07, 9.62], [-6.36, 0.0, 11.76], [-3.65, 2.17, 13.74], [-4.83, 0.25, 15.76], [-5.25, 2.33, 18.09], [-3.18, 4.13, 7.64], [-3.97, 6.2, 9.62], [-4.77, 4.13, 11.76], [-2.12, 6.26, 13.78], [-3.28, 4.27, 15.83], [-4.17, 6.41, 18.03], [-1.59, 0.01, 7.64], [-2.38, 2.07, 9.62], [-3.18, 0.0, 11.76], [-0.46, 2.16, 13.82], [-1.65, 0.15, 15.91], [-1.86, 2.31, 18.13], [-9.55, 4.13, 7.64], [-0.79, 6.2, 9.62], [-1.58, 4.13, 11.76], [-8.5, 6.27, 13.77], [-0.15, 4.4, 15.84], [-1.09, 6.41, 18.15], [-7.96, 0.01, 7.64], [-8.75, 2.07, 9.62], [-9.55, 0.0, 11.76], [-6.84, 2.14, 13.76], [-8.02, 0.16, 15.75], [-8.49, 2.26, 18.03], [-2.42, 4.35, 30.8], [-7.2, 4.35, 30.8], [-9.58, 4.35, 30.8], [-4.81, 0.23, 30.8], [-5.6, 6.42, 29.68], [-0.83, 6.42, 29.68], [-3.21, 6.42, 29.68], [-7.99, 6.42, 29.68], [-8.79, 4.35, 28.57], [-4.01, 0.23, 28.57], [-6.4, 4.35, 28.57], [-1.62, 4.35, 28.57], [-2.42, 6.42, 27.45], [-7.2, 6.42, 27.45], [-9.58, 6.42, 27.45], [-4.81, 6.42, 27.45], [-5.6, 4.35, 26.34], [-0.83, 4.35, 26.34], [-3.21, 4.35, 26.34], [-7.99, 4.35, 26.34], [-8.79, 6.42, 25.22], [-4.01, 6.42, 25.22], [-6.4, 6.42, 25.22], [-1.62, 6.42, 25.22], [-2.4, 4.35, 24.07], [-7.16, 4.35, 24.11], [-9.57, 4.36, 24.11], [-4.77, 4.36, 24.09], [-5.57, 6.42, 22.99], [-0.76, 6.42, 22.95], [-3.15, 6.41, 22.94], [-7.95, 6.42, 22.99], [-8.75, 4.36, 21.89], [-3.93, 4.35, 21.8], [-6.32, 4.34, 21.84], [-1.55, 4.36, 21.81], [-2.37, 6.41, 20.61], [-7.06, 6.43, 20.74], [-9.48, 6.42, 20.63], [-4.74, 6.42, 20.84], [-5.61, 4.51, 19.52], [-0.67, 4.28, 19.57], [-3.17, 4.3, 19.48], [-7.92, 4.41, 19.82], [-2.42, 0.23, 30.8], [-7.2, 0.23, 30.8], [-9.58, 0.23, 30.8], [-4.81, 4.35, 30.8], [-5.6, 2.29, 29.68], [-0.83, 2.29, 29.68], [-3.21, 2.29, 29.68], [-7.99, 2.29, 29.68], [-8.79, 0.23, 28.57], [-4.01, 4.35, 28.57], [-6.4, 0.23, 28.57], [-1.62, 0.23, 28.57], [-2.42, 2.29, 27.45], [-7.2, 2.29, 27.45], [-9.58, 2.29, 27.45], [-4.81, 2.29, 27.45], [-5.6, 0.23, 26.34], [-0.83, 0.23, 26.34], [-3.21, 0.23, 26.34], [-7.99, 0.23, 26.34], [-8.79, 2.29, 25.22], [-4.01, 2.29, 25.22], [-6.4, 2.29, 25.22], [-1.62, 2.29, 25.22], [-2.4, 0.22, 24.06], [-7.16, 0.23, 24.11], [-9.57, 0.22, 24.11], [-4.78, 0.22, 24.1], [-5.57, 2.3, 22.97], [-0.75, 2.29, 22.97], [-3.15, 2.29, 22.97], [-7.94, 2.29, 22.97], [-8.74, 0.22, 21.9], [-3.93, 0.22, 21.82], [-6.32, 0.25, 21.86], [-1.55, 0.22, 21.81], [-2.34, 2.29, 20.71], [-7.02, 2.3, 20.59], [-9.46, 2.29, 20.7], [-4.69, 2.27, 20.82], [-5.61, 0.12, 19.56], [-0.66, 0.31, 19.57], [-3.16, 0.28, 19.52], [-7.91, 0.19, 19.83]], "largest_force_eV_per_A": 0.057}, "notes_on_the_results": {"warnings": ["In the joined cell, through much of the slab of Sn, some distances between neighbours have changed by about 0.3 Å beyond any strain, so it may no longer have the structure that is named."]}, "run_times": ["structure search with the learned potential PET-MAD and D3 (124 atoms): 141 s on 16 vCPUs (AMD EPYC).", "r²SCAN+rVV10 relaxation of a slab in our DFT code, 3 runs (36 to 124 atoms): 114 to 1,991 s each on 16 vCPUs (Intel Xeon).", "r²SCAN+rVV10 single point of a slab in our DFT code (124 atoms): 758 s on 60 vCPUs (Intel Xeon).", "r²SCAN+rVV10 single point of a slab in our DFT code, 2 runs (36 to 88 atoms): 62 to 278 s each on 16 vCPUs (Intel Xeon)."]}